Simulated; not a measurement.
{"property": "how strain changes a point defect's energies", "host": "θ-phase CuAl2", "formula": "CuAl2", "defect": "Ti on a site of Cu", "symbol": "Ti_Cu", "method": "Plane-wave PAW DFT, in a supercell of 96 sites with 6×6×6 k-points, Methfessel–Paxton smearing of 0.2 eV and the defect's own symmetry, at 0 K and without vibrations, dispersion or spin–orbit coupling. It started on that site and was rattled and relaxed, and no other site was searched. PBEsol relaxed the atoms to 0.005 eV/Å without strain, and to 0.01 at each strain of the series. r²SCAN and RPBE each moved the atoms again, without strain. Each method has its own lattice and elastic constants, and its cutoff's middle is 390 eV in PBEsol, 450 eV in r²SCAN and 390 eV in RPBE. Each relaxed cell was searched for lower electronic states of that symmetry. A strained one starts from the unstrained structure and magnetic order, so another form may come lower under strain. Dipoles come from the stress less the perfect supercell's, averaged over the defect's own symmetry.", "known_error": "On about 4×4×4 k-points the main method (PBEsol, or RPBE in Fe, Co and Ni) missed 63 measured volumes of solutes and vacancies in elemental metals by just over 25% of their mean size on average, with every clear sign right, which narrowly fails a mark that was set beforehand. It was worst in iron and for both vacancies that were checked, whose contractions came out about twice the measured ones. No compound was checked. The series' departures from straight lines depend on the k-mesh, and are unsure.", "definitions": "Strain and stress are positive in tension. The conventional cell's a lies along x and its b in the plane of x and y, and tensors are listed as xx, yy, zz, yz, xz and xy. The elastic dipole is minus the formation energy's slope in the strain, with the atoms' chemical potentials fixed. The relaxation volume is that energy's slope in the pressure, where 1 Å³ is 6.24 meV/GPa. It's the crystal's change of volume at a fixed number of sites. An atom's listed neighbours are only its nearest, and may leave out bonds that are over about a tenth longer. Under biaxial strain the crystal is a film on the named plane with a free face, and under uniaxial stress a bar along the named direction with free sides, both by linear elasticity.", "notes": ["In this host the slopes under biaxial strain or uniaxial stress may depend on the k-mesh. In three of eight repeats on a finer k-mesh in non-cubic metals, a single defect's slope under biaxial strain or uniaxial stress moved by 12 to 17%, while its volume held."], "host_crystal": {"space_group": "I4/mcm", "a_b_c_Å": {"PBEsol": [5.999, 5.999, 4.818], "r²SCAN": [6.001, 6.001, 4.8], "RPBE": [6.107, 6.107, 4.913]}, "volume_per_atom_Å3": {"PBEsol": 14.45, "r²SCAN": 14.4, "RPBE": 15.27}, "bulk_modulus_GPa": {"PBEsol": 109, "r²SCAN": 114, "RPBE": 94}, "elastic_constants_in_PBEsol_GPa": {"C11": 186, "C12": 78, "C13": 65, "C33": 194, "C44": 33, "C66": 54}}, "structure_in_PBEsol": {"point_group_within_0.04_Å": "422", "in_words": "One Ti has 2 Cu at 2.43 Å and 8 Al at 2.65 Å, and lies on a site of Cu, which in the perfect crystal has 10 neighbours at a mean 2.53 Å.", "nearest_atoms_Å": ["Ti 0.00 0.00 0.00", "Cu 0.00 0.00 2.43", "Cu 0.00 0.00 -2.43", "Al 2.12 -1.01 1.22", "Al 2.12 1.01 -1.22", "Al 1.01 2.12 1.22", "Al -2.12 1.01 1.22", "Al -1.01 -2.12 1.22", "Al 1.01 -2.12 -1.22", "Al -1.01 2.12 -1.22", "Al -2.12 -1.01 -1.22"]}, "Bader_charges_and_volumes_in_PBEsol": "Ti +0.47 e and 13.0 Å³; the perfect host's Al +0.90 e and 11.9 Å³; the perfect host's Cu -1.81 e and 19.5 Å³", "elastic_dipole_eV": {"PBEsol": [7.1, 7.1, 7.3, 0.0, 0.0, 0.0], "r²SCAN": [8.0, 8.0, 8.3, 0.0, 0.0, 0.0], "RPBE": [6.4, 6.4, 6.5, 0.0, 0.0, 0.0]}, "relaxation_volume_Å3": {"PBEsol": 10.5, "r²SCAN": 11.5, "RPBE": 11.0}, "slopes_of_the_formation_energy": {"meV_per_%_of_biaxial_strain": {"(0 0 1)": {"PBEsol": -93, "r²SCAN": -104, "RPBE": -87}}, "meV_per_%_of_strain_under_uniaxial_stress": {"[1 0 0]": {"PBEsol": -31, "r²SCAN": -33, "RPBE": -28}}}, "agreement_of_the_methods": "Each of the defect's volumes and slopes has 3 methods. Of the 3 that aren't close to zero, they agree on every sign, and their range is a median 15% of the largest size.", "series_in_PBEsol": {"hydrostatic_pressure": {"volume_change_%": [-1.5, 0.0, 1.5], "pressure_GPa": [1.69, 0.0, -1.58], "defect": {"change_in_formation_energy_meV": [110, 0, -106], "mean_distance_from_Ti_to_its_2_nearest_Cu_Å": [2.419, 2.432, 2.444]}}, "biaxial_strain_on_(0 0 1)": {"strain_%": [-2.0, -1.0, 0.0, 1.0, 2.0], "stress_GPa": [-4.53, -2.26, 0.0, 2.13, 4.16], "volume_change_per_unit_strain": 1.33, "defect": {"change_in_formation_energy_meV": [225, 102, 0, -90, -182], "mean_distance_from_Ti_to_its_2_nearest_Cu_Å": [2.465, 2.449, 2.432, 2.415, 2.399]}}, "uniaxial_stress_along_[1 0 0]": {"strain_%": [-1.0, 0.0, 1.0], "stress_GPa": [-1.43, 0.0, 1.45], "volume_change_per_unit_strain": 0.44, "defect": {"change_in_formation_energy_meV": [31, 0, -31], "mean_distance_from_Ti_to_its_2_nearest_Cu_Å": [2.438, 2.432, 2.427]}}}, "run_times": ["PBEsol relaxation, in the DFT code (96 atoms): 14 s on 32 vCPUs (AMD EPYC).", "PBEsol relaxation and search for lower states of the perfect supercell, in the DFT code (96 atoms): 37 s on 32 vCPUs (AMD EPYC).", "PBEsol relaxation and search for lower states, in the DFT code (96 atoms): 128 s on 32 vCPUs (AMD EPYC).", "PBEsol relaxations and searches for lower states under strain of the perfect supercell, in the DFT code, 3 runs (96 atoms): 70 to 139 s each on 32 vCPUs (AMD EPYC).", "PBEsol relaxations and searches for lower states under strain, in the DFT code, 3 runs (96 atoms): 240 to 495 s each on 32 vCPUs (AMD EPYC).", "r²SCAN relaxation and search for lower states of the perfect supercell, in the DFT code (96 atoms): 51 s on 32 vCPUs (AMD EPYC).", "r²SCAN relaxation and search for lower states, in the DFT code (96 atoms): 235 s on 32 vCPUs (AMD EPYC).", "RPBE relaxation and search for lower states of the perfect supercell, in the DFT code (96 atoms): 33 s on 32 vCPUs (AMD EPYC).", "RPBE relaxation and search for lower states, in the DFT code (96 atoms): 133 s on 32 vCPUs (AMD EPYC)."]}